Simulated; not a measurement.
{"formula": "Na4Ce3BiS8", "space_group": "R-3m", "property": "refractive index and optical absorption", "method": {"name": "r²SCAN by independent particles, moved to HSE06's gap, without excitons, local fields, phonons or spin–orbit coupling", "program": "dft", "known_error": "We have no test on magnets, and in our tests on 54 other crystals with direct gaps over 1.2 eV, it missed the refractive index measured below the gap by 3% on average."}, "notes": ["Spin–orbit coupling, which is left out, splits a partly filled f shell, and may change the gap and this spectrum markedly.", "The onsets share the error of HSE06's gap. We have no test on such magnets, and in our tests on 44 magnetic insulators of 3d metals HSE06 missed the measured gap by 0.7 eV on average.", "Coordinates of k are in the reciprocal axes of the conventional cell.", "The remaining notes are on the crystal's structure and ground state.", "r²SCAN leaves the 4f electron of trivalent Ce at the Fermi level, which can make an insulator a metal. A partly filled 4f shell has several states in r²SCAN, and a calculation can end in one that is up to 0.1 eV per atom above the lowest.", "The ground state's two gaps alone don't show whether spin–orbit coupling has inverted the bands.", "With spin–orbit coupling a gap in r²SCAN is usually too narrow, unless the bands are inverted, so it needn't be nearer the real one than the gap without.", "r²SCAN can choose the wrong magnetic order, or give one to a crystal that really has none."], "caution": "Some of these results are doubtful; see the notes after them.", "values": {"refractive_index_at_long_wavelengths": 2.15, "electronic_permittivity": 4.61, "refractive_index_at_589_nm": 2.21, "refractive_index_at_589_nm_by_polarisation": {"across c": 2.26, "along c": 2.12}, "birefringence_at_long_wavelengths": 0.121, "birefringence_at_589_nm": 0.138, "abbe_number": 24, "onset_of_direct_absorption_at_1_per_μm_eV": 3.3, "onset_above_band_gap_eV": 0.13, "onset_of_direct_absorption_at_10_per_μm_eV": 5.58, "direct_absorption_at_589_nm_per_μm": 0, "efficiency_of_an_ideal_solar_cell_0.5_μm_thick_by_direct_absorption_percent": 1.7}, "structure": {"cell": {"a": 8.284, "c": 19.917}, "sites": [["Na", "3a", 0, 0, 0], ["Na", "9e", 0.5, 0, 0], ["Ce", "9d", 0.5, 0, 0.5], ["Bi", "3b", 0, 0, 0.5], ["S", "6c", 0, 0, 0.2448], ["S", "18h", 0.1681, 0.8319, 0.0877]], "relaxed_in": "r²SCAN", "starting_structure": "a calculated one from the Alexandria database"}, "ground_state": {"method": "r²SCAN", "program": "dft", "energy_above_hull_meV_per_atom": 0, "magnetic_order": "ferrimagnetic", "kind_of_order_is_decided_in_this_method": false}, "notes_on_the_results": {"notes": ["Every transition is moved up by 2.30 eV, which makes the least direct gap 3.17 eV, as in HSE06. That is also its band gap. The calculated cell is nearly 4 copies of a smaller one, whose bands it folds together, so the least direct gap here may be an indirect gap of that smaller cell.", "The transition across r²SCAN's least direct gap, at the zone-boundary point k = (0, 0, 1.5) in this cell's folded zone, is forbidden or nearly so: its Kane energy 2|p|²/m is under 0.01 eV. The first transition at that point whose mean Kane energy is 1 eV or more lies 2.81 eV higher.", "Some polarisation reaches 1 per μm at 3.28 eV, and at 3.80 eV all of them do, a spread of 0.53 eV. By axis, it is first reached at 3.28 eV across c and 3.80 eV along c. In between, the strongest absorption falls back to 0.80 per μm, at 3.56 eV.", "Up to 10 eV, the mean ε₂, smoothed by 0.1 eV, has peaks of 0.32 at 3.9 eV, 13 at 6.4 eV and 7.3 at 9.4 eV.", "Sunlight (AM1.5G) offers 1.1 mA/cm² above the band gap of 3.17 eV, of which a film 500 nm thick on a mirror, with no reflection at its front, absorbs 0.6. With only the radiative loss of a perfect absorber with that gap, a film's efficiency would be 1.7%. That is as uncertain as the absorption near the edge.", "The shift exceeds the gap that it corrects, so the strength of the absorption near the edge is uncertain. Where that absorption is strong, the index is uncertain too, even at long wavelengths. In a magnet one shift for all transitions is crude, and those within an ion's own shell, which colour many such crystals, are missing. With Bi, spin–orbit coupling could lower the edge by anything from almost nothing to about 1.2 eV, and no value from this spectrum is corrected for that. If p, d or f levels of Bi form a band edge, spin–orbit coupling mixes them, which can brighten a weak or forbidden transition, though not one that parity forbids, and can shrink the spread between polarisations. r²SCAN misplaces the f levels of Ce, so the transitions from or to them are unreliable.", "The order of its spins splits polarisations that the given structure makes alike, so the spread of the onsets is unsure, and the birefringence may owe something to that order.", "The remaining notes are on the crystal's structure and ground state.", "The magnetic order is undecided, since the lowest states are too close to rank with confidence.", "The magnetic order is in doubt, since the runs that ranked the orders may have filled the orbitals differently.", "Beside the open 4f shell of trivalent Ce, the gap in r²SCAN usually opens at the 4f levels, and one of this size was typically a third of HSE06's in our tests."]}, "run_times": {"this_property": ["HSE06 single point with band energies (16 atoms, 3×3×3 k-mesh, bands at 8 k-points, spin-polarised): 12 min on 16 vCPUs (Intel Xeon).", "r²SCAN single point with independent-particle optics, 2 runs (16 atoms, 128 k-points, spin-polarised): 2.5 min (1 k-point for the optics, 60 empty bands) and 37 min (109 empty bands, k·p interpolation between the k-points) on 16 vCPUs (Intel Xeon).", "Together these used 14 vCPU-hours."]}}